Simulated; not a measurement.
{"material": "amorphous Fe₅₆Co₂₇B₁₇", "nominal_atomic_percent": {"B": 17.0, "Co": 27.0, "Fe": 56.0}, "how_its_cells_were_made": "The learned potential PET-OMat-S 1.0 cooled 4 melts of about 100 atoms (starting temperature 2700 to 3000 K) at 74 to 81 K/ps, with its pressure corrected to DFT's, to 45% of their starting temperature, and then to 300 K in a few ps. VASP, in r²SCAN at one k-point, with collinear spin from a ferromagnetic start, then relaxed each glass's atoms and volume at 0 K. So fast a quench leaves more disorder than a real glass has, and the composition may really crystallise or unmix.", "cell": "Number 4 of 4. One cell's values scatter about the glass's.", "atoms_in_the_cell": {"B": 17, "Co": 27, "Fe": 56}, "structure": {"method": "A learned potential's quench, relaxed in r²SCAN by VASP.", "cubic_cell_side_angstrom": 10.167, "positions_angstrom": {"B": [[4.72, 1.76, 5.38], [8.17, 1.31, 5.66], [4.2, 8.2, 5.34], [1.39, 6.8, 5.5], [2.65, 2.11, 8.09], [7.82, 7.83, 9.6], [6.91, 0.9, 1.86], [4.49, 3.83, 8.84], [7.46, 4.87, 8.72], [1.97, 9.31, 2.58], [6.75, 7.55, 3.26], [0.7, 4.69, 7.84], [1.05, 1.8, 4.84], [2.91, 7.93, 8.41], [5.54, 0.95, 8.79], [5.05, 3.9, 1.94], [10.01, 6.07, 1.49]], "Co": [[6.94, 0.77, 7.28], [8.31, 9.48, 5.74], [5.28, 1.78, 2.69], [4.79, 2.41, 0.17], [6.39, 0.8, 4.8], [3.63, 8.37, 1.81], [1.1, 2.87, 6.6], [8.96, 4.42, 2.11], [6.41, 6.61, 8.85], [8.92, 1.56, 1.76], [3.89, 5.94, 8.71], [4.03, 5.95, 1.37], [6.6, 3.01, 8.66], [4.26, 3.78, 5.64], [0.95, 8.57, 8.45], [1.25, 0.67, 8.2], [0.11, 8.45, 4.25], [2.13, 6.84, 10.11], [7.71, 5.55, 6.65], [9.61, 0.83, 4.08], [1.97, 4.82, 4.87], [5.84, 3.59, 3.94], [9.03, 3.96, 7.77], [4.78, 7.76, 7.32], [9.31, 2.86, 5.49], [1.71, 5.13, 2.04], [1.78, 10.14, 4.36]], "Fe": [[2.46, 1.63, 0.07], [0.25, 0.22, 6.21], [0.67, 3.11, 1.1], [3.43, 0.61, 2.06], [10.05, 5.28, 6.01], [4.08, 10.07, 4.32], [6.48, 5.46, 2.53], [8.74, 3.25, 9.97], [7.98, 9.53, 3.34], [9.1, 6.52, 8.39], [4.91, 10.0, 6.62], [5.65, 4.85, 0.04], [8.08, 5.82, 0.4], [0.34, 5.19, 9.89], [9.03, 1.65, 7.81], [2.96, 2.43, 4.17], [10.09, 9.52, 2.05], [7.4, 1.17, 9.84], [3.61, 6.21, 5.92], [2.84, 4.16, 7.48], [7.29, 7.87, 7.09], [3.11, 3.18, 1.96], [0.39, 3.42, 3.59], [2.5, 7.71, 4.05], [2.41, 8.67, 6.39], [1.26, 1.3, 2.48], [6.82, 3.04, 6.12], [0.19, 6.08, 3.72], [2.72, 4.31, 10.01], [2.78, 1.18, 6.21], [5.2, 0.01, 0.52], [5.72, 9.42, 2.67], [6.25, 7.55, 1.1], [3.9, 4.96, 3.5], [7.78, 2.25, 3.62], [3.56, 10.1, 8.57], [8.82, 9.39, 8.43], [4.73, 7.26, 3.46], [10.07, 0.72, 10.1], [9.83, 7.86, 0.17], [7.91, 9.4, 0.86], [1.25, 7.48, 2.0], [5.94, 5.97, 5.09], [6.93, 3.15, 1.39], [9.92, 7.77, 6.51], [8.64, 7.31, 2.34], [8.22, 7.13, 4.75], [6.28, 9.13, 8.88], [5.54, 4.91, 7.37], [6.2, 8.56, 5.01], [4.63, 2.25, 7.53], [1.98, 9.4, 0.36], [1.7, 6.39, 7.56], [0.84, 2.92, 8.91], [4.37, 7.94, 9.83], [8.2, 4.64, 4.38]]}}, "density": {"method": "The volume that VASP's r²SCAN gave after the learned potential's quench.", "known_error": "Against 31 measured amorphous metals it was 3% high on average, and its root-mean-square error in a change was 9%.", "g_per_cm3": 7.75}}